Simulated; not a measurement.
{"formula": "Y6Ge2TeSe3", "space_group": "C2/m", "property": "electric field gradients and quadrupole couplings", "method": {"name": "r²SCAN+rVV10", "program": "dft", "known_error": "In our tests on 74 crystals, 83 quadrupole couplings of various elements lay typically 10% from the measured ones, and within 25% four times in five, though small ones can be far off."}, "notes": ["The gradients are for atoms at rest. Vzz is the tensor's principal value of largest size. A coupling is the size of eQVzz/h, for the isotope's tabulated quadrupole moment Q (Stone, IAEA, INDC(NDS)-0833, 2021). A site's number counts its element's sites in the structure's order.", "Spin–orbit coupling is left out, which can move the gradients at and beside Te. In our tests it moved some heavy elements' by next to nothing, and Bi's in Bi₂Se₃ by over half."], "caution": "Some of these results are doubtful; see the notes after them.", "structure": {"cell": {"a": 18.032, "b": 4.143, "c": 8.331, "beta": 102.74}, "sites": [["Y", "4i", 0.1702, 0, 0.5764], ["Y", "4i", 0.1731, 0, 0.1035], ["Y", "4i", 0.493, 0, 0.7303], ["Ge", "4i", 0.333, 0, 0.6657], ["Te", "2a", 0, 0, 0], ["Se", "2c", 0, 0, 0.5], ["Se", "4i", 0.3373, 0, 0.1641]], "relaxed_in": "r²SCAN+rVV10", "starting_structure": "a calculated one from the Alexandria database"}, "values": {"sites": {"Y1": {"Vzz_1e21_V_per_m2": 1.33, "asymmetry": 0.45}, "Y2": {"Vzz_1e21_V_per_m2": 2.89, "asymmetry": 0.44}, "Y3": {"Vzz_1e21_V_per_m2": -2.91, "asymmetry": 0.07}, "Ge": {"Vzz_1e21_V_per_m2": 0.72, "asymmetry": 0.66, "Vzz_axis": "along c", "isotope": "73Ge", "quadrupole_coupling_size_MHz": 3.39, "highest_NQR_line_MHz": 0.545}, "Te": {"Vzz_1e21_V_per_m2": 2.64, "asymmetry": 0.66}, "Se1": {"Vzz_1e21_V_per_m2": -2.36, "asymmetry": 0.83}, "Se2": {"Vzz_1e21_V_per_m2": -2.65, "asymmetry": 0.04}}}, "ground_state": {"method": "r²SCAN+rVV10", "program": "dft", "energy_above_hull_meV_per_atom": 31, "magnetic_order": "none"}, "notes_on_the_results": {"notes": ["At Ge, a coarser mesh of k-points changes the gradient by 8%.", "By Löwdin's projections, Ge's p orbital along the axis of Vzz holds 1.16 electrons, and the two across it 1.14 each on average. These counts move charge from anions to cations, so they compare only between sites with like neighbours, and to about 0.03 electron. In our tests an imbalance of under 0.2 electron followed the gradient poorly.", "At Y1, Y2, Y3, Te, Se1 and Se2, a coarser mesh of k-points may change the gradient by up to a quarter, or by 0.04 × 10²¹ V/m² where it is small.", "Where the asymmetry is near 1, Vzz's sign and axis say little."]}, "run_times": {"this_property": ["r²SCAN+rVV10 single point with electric field gradients, 2 runs (12 atoms): 15 s (288 k-points) and 30 s (648 k-points) on 16 vCPUs (AMD EPYC).", "r²SCAN+rVV10 single point (12 atoms, 288 k-points): 20 s on 16 vCPUs (AMD EPYC).", "Together these used 17 vCPU-minutes."]}}